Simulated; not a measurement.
{"formula": "SrCdBiH", "space_group": "P4/nmm", "property": "spin–orbit splittings at the band edges", "method": {"name": "r²SCAN with spin–orbit coupling", "program": "dft", "known_error": "In our tests on 11 semiconductors with no atom heavier than tellurium, r²SCAN's split-off energies were typically 5% under the measured ones (in Carrier and Wei, arXiv:cond-mat/0403409), while its gaps are usually too narrow, and its spin splittings have had only one test against measurement (Sakano et al., arXiv:1205.3005)."}, "notes": ["The bands, and so the gap, were made self-consistent with spin–orbit coupling, with no atom moved.", "The crystal has an inversion, which with time reversal keeps every level twofold, so no band's spins are split.", "The remaining notes are on the crystal's structure and ground state.", "The ground state's two gaps alone don't show whether spin–orbit coupling has inverted the bands.", "Without spin–orbit coupling, the gap in r²SCAN of a compound of Pb, Bi or Po can be far wider than the real one, as it is in PbTe and Bi₂Te₃.", "With spin–orbit coupling a gap in r²SCAN is usually too narrow, unless the bands are inverted, so it needn't be nearer the real one than the gap without."], "caution": "Some of these results are doubtful; see the notes after them.", "values": {"r²SCAN_gap_without_the_coupling_eV": 0.76, "r²SCAN_gap_with_the_coupling_eV": 0.19, "valence_top_at": "Z", "conduction_bottom_at": "Z", "valence_spin_splitting_meV": 0, "valence_spin_splitting_coefficient_α_eV_Å": 0, "conduction_spin_splitting_meV": 0, "conduction_spin_splitting_coefficient_α_eV_Å": 0}, "structure": {"origin_choice": 2, "cell": {"a": 4.575, "c": 9.288}, "sites": [["Sr", "2c", 0.25, 0.25, 0.3734], ["Cd", "2a", 0.75, 0.25, 0], ["Bi", "2c", 0.25, 0.25, 0.7904], ["H", "2b", 0.75, 0.25, 0.5]], "relaxed_in": "r²SCAN", "starting_structure": "a calculated one, made by putting other elements into a structure from the Materials Project or the Crystallography Open Database and relaxing it with the learned potential PET-OMat"}, "ground_state": {"method": "r²SCAN", "program": "dft", "energy_above_hull_meV_per_atom": 0, "magnetic_order": "none"}, "notes_on_the_results": {"notes": ["In so narrow a gap the coupling may have inverted the bands, which this calculation doesn't check.", "Without the coupling, the valence edge at Z has three levels within 77 meV. With it, the second pair of levels there lies 152 meV lower than the first, and the third 1.92 eV lower. The closest fit to one threefold level has a split-off energy of 1.85 eV. That doesn't count as a value, since the coupling may have carried them past the other edge.", "Without the coupling, the conduction edge isn't a threefold level that lies clear of the other bands, so it gets no split-off energy."]}, "run_times": {"this_property": ["r²SCAN+SOC single point with band energies (8 atoms, 72 k-points, with a search for the band edges over many further k-points): 13 s on 16 vCPUs (Intel Xeon)."]}}